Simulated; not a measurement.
{"material": "amorphous SiO₂/largely crystalline HfO₂ with an oxide layer of 75% Ge and 25% In", "family": "dipole layers between amorphous silica and largely crystalline hafnia", "design": {"dopant": "In", "codopant": "Ge", "share": 75}, "added_cations_1e14_per_cm2": {"Ge": 5.44, "In": 1.81}, "method": "Learned potentials made this structure. NEP89 quenched the two films, and PET-MAD relaxed them, and then, with every mass set to 25 u, melted the middle of the stack at 5000 K, held it at 3200 K for 4.5 ps, cooled it to 1400 K in 9 ps and then to 100 K, and relaxed it. r²SCAN at 500 eV (PAW, Γ point, dipole correction) then relaxed it for up to 12 steps, towards 0.12 eV/Å. Atoms tagged 0 stayed where the potentials put them, and those tagged 2 moved as one body. The undoped stacks' and crystalline oxides' values were calculated beforehand in the DFT code, with the same PAW files. A threshold shift is the vacuum step of a blank, which is the same stack with a layer of HfO₂, less this stack's.", "check_against_measurements": "This method missed its check: for six elements, differences between mean shifts were 0.32 V off, where 0.25 was allowed and predicting no change gives 0.44. That supports a large change's direction, and not its size. The other quantities are unchecked. No measured shift was compared for Ge. No measured shift was compared for In.", "limits": "There is no silicon channel, gate metal or fixed charge, and the layer was put at the interface by hand. The potentials have no explicit long-range electrostatics. PET-MAD's energies favour large dipoles more than r²SCAN's do, so it probably exaggerates differences between layers. The slab's free faces can set its gap. The melt's height is fixed by an assumed volume for each oxide, which the added thickness mostly repeats.", "note": "This is one small glass. Its step scatters from glass to glass by 0.6 to 1.2 V, depending on the layer, so only the mean of many is a prediction. A state's shares are as the DFT code divides it among the atoms, and another division would give other shares.", "zero_of_the_shifts": "The blank only adds HfO₂ to HfO₂, which should shift nothing, yet its vacuum step lies 0.26 ± 0.05 V from that of the stack with no layer, for an unknown cause. So the zero of these shifts is unsure by about that much, and those from the blank were mostly more negative than the measured ones. This layer's mean shift is negative from the blank and positive from the stack with no layer, so the calculation doesn't show which way it moves a threshold.", "threshold_shift_of_all_cells_V": {"mean": -0.107, "standard_error": 0.071, "cells": 124, "mean_from_the_stack_with_no_layer": 0.168}, "r2SCAN": {"vacuum_step_hafnia_less_silica_eV": -1.294, "slab_gap_eV": 3.69, "highest_filled_state_shares": {"Si": 0.0, "O": 0.94, "Hf": 0.06, "Ge": 0.0, "In": 0.0}, "lowest_empty_state_shares": {"Si": 0.03, "O": 0.59, "Hf": 0.08, "Ge": 0.17, "In": 0.13}, "threshold_shift_V": -0.246, "largest_force_left_eV_per_angstrom": 0.084, "dopants": {"Ge": {"effective_coordination_number": 4.08, "oxygen_bond_angstrom": 1.767, "share_of_its_oxygens_on_Si": 0.48, "share_of_its_oxygens_on_Hf": 0.38}, "In": {"effective_coordination_number": 4.48, "oxygen_bond_angstrom": 2.115, "share_of_its_oxygens_on_Si": 0.4, "share_of_its_oxygens_on_Hf": 0.7}}, "Si_O_Si_bridges": 39, "oxygens_on_one_Si": 18, "O_O_bonds": 0}, "structure_from_the_learned_potentials": {"cell_angstrom": [10.5, 10.5, 30.0], "elements": "Si O Si O O O O Si Si Si O Si Si O O O O O Si O O O Si Si O O Si O O Si Si O Si O O O O O Si O O Si O O O O O Si Si O O O O Si Si O O O O O O Si Si O O O O Si O Si O O O Hf Hf O Hf Hf O Hf Hf O O O O O O O O O Hf Hf Hf O O O O O O O Hf Hf Hf Hf O O O O Hf O O O Hf O O Hf O O O O O Hf O O O O O Hf O O O O Hf O Hf Hf Hf Hf O O O O O Hf Ge Ge O O O O O O O Ge O O O In O In O O O O Ge Ge Ge", "tags": "11111001000011011001110101010110000100111000010100101100000111001011101122211121121121111122211112121112121211111212221211212212111211111211122111111111111111111111111", "positions_angstrom": [[6.729, 5.169, 9.792], [8.776, 9.099, 12.472], [1.804, 4.208, 10.865], [3.798, 0.829, 12.193], [7.1, 0.858, 9.785], [4.228, 0.771, 6.302], [3.615, 0.023, 8.656], [0.074, 6.443, 10.452], [8.544, 1.323, 6.418], [1.654, 8.799, 6.922], [7.317, 7.693, 6.399], [6.32, 3.353, 6.454], [5.869, 8.078, 16.875], [4.75, 2.188, 10.191], [10.498, 6.438, 8.843], [5.421, 7.594, 18.4], [6.881, 5.613, 11.331], [3.289, 8.769, 6.753], [4.272, 9.977, 7.271], [5.113, 6.837, 12.9], [0.825, 9.922, 12.285], [8.045, 6.79, 13.604], [1.027, 1.058, 6.133], [6.282, 2.274, 9.498], [3.034, 5.487, 8.319], [5.174, 4.992, 9.434], [7.544, 6.204, 7.041], [9.203, 6.916, 11.16], [8.376, 9.32, 8.282], [5.115, 0.03, 12.609], [3.345, 1.78, 10.991], [3.107, 3.1, 7.428], [0.102, 6.146, 7.263], [7.594, 2.522, 5.869], [7.888, 10.376, 6.002], [9.331, 1.088, 12.796], [9.104, 5.886, 6.734], [1.35, 9.315, 8.464], [1.032, 4.608, 15.23], [9.616, 0.01, 10.357], [0.437, 5.018, 11.193], [2.081, 4.222, 7.963], [1.308, 1.248, 7.738], [0.946, 4.78, 6.956], [2.177, 1.953, 5.355], [2.48, 2.989, 11.674], [8.712, 1.345, 8.062], [4.448, 7.834, 11.779], [7.343, 9.203, 7.002], [6.665, 4.953, 6.461], [5.451, 1.984, 15.826], [1.139, 9.95, 5.875], [5.294, 9.203, 11.701], [3.851, 5.843, 9.676], [8.544, 0.18, 9.186], [5.803, 9.532, 7.394], [6.145, 2.661, 7.932], [0.892, 7.412, 6.613], [7.179, 6.339, 8.62], [1.42, 3.169, 15.918], [1.5, 3.669, 9.358], [9.78, 10.276, 11.966], [2.012, 0.276, 8.85], [4.918, 3.121, 5.617], [1.212, 7.559, 10.76], [10.025, 1.533, 5.773], [2.088, 0.999, 10.265], [9.122, 7.514, 12.683], [7.208, 3.587, 9.923], [3.613, 2.255, 6.128], [4.287, 7.323, 10.24], [3.057, 8.11, 12.619], [2.134, 9.648, 22.796], [9.14, 7.977, 23.927], [0.401, 5.54, 22.318], [5.028, 6.87, 16.169], [9.209, 2.612, 21.76], [6.618, 5.473, 13.26], [9.149, 4.551, 22.824], [4.144, 5.945, 18.147], [5.546, 8.086, 20.348], [7.391, 6.732, 24.054], [10.226, 7.348, 18.27], [7.417, 1.075, 21.522], [5.638, 1.585, 23.501], [3.84, 6.292, 20.227], [6.559, 5.867, 20.358], [6.221, 2.424, 19.637], [5.017, 4.682, 14.243], [3.67, 4.618, 16.744], [3.881, 0.249, 23.334], [7.382, 0.249, 23.345], [5.637, 7.985, 23.92], [2.437, 7.064, 18.154], [3.904, 3.657, 21.243], [2.982, 5.316, 10.924], [0.62, 5.701, 16.45], [3.892, 9.171, 24.637], [3.721, 8.951, 20.556], [9.141, 1.581, 23.517], [7.274, 4.336, 19.31], [5.412, 3.94, 16.049], [3.584, 0.361, 19.419], [3.901, 5.544, 22.317], [7.313, 4.758, 15.408], [2.14, 1.585, 23.499], [5.923, 4.738, 17.909], [2.129, 7.078, 22.12], [0.04, 5.325, 18.548], [4.065, 1.112, 21.438], [9.09, 1.877, 19.648], [7.445, 8.763, 20.395], [2.201, 2.676, 21.721], [5.651, 4.557, 22.814], [5.33, 9.629, 16.704], [0.38, 0.247, 23.344], [5.631, 7.077, 22.114], [3.89, 6.73, 24.057], [3.252, 1.603, 17.781], [0.386, 9.167, 24.645], [1.53, 3.949, 18.596], [7.383, 0.407, 19.595], [7.38, 9.17, 24.645], [0.757, 6.125, 20.336], [2.15, 4.555, 22.815], [0.391, 6.726, 24.063], [7.49, 3.661, 21.32], [7.406, 5.541, 22.316], [0.416, 3.569, 21.328], [10.485, 9.241, 16.041], [0.142, 7.445, 13.33], [5.639, 9.65, 22.785], [1.104, 7.762, 16.622], [0.381, 8.834, 20.627], [9.246, 7.809, 20.034], [0.371, 0.231, 19.636], [5.631, 2.641, 21.65], [2.136, 7.98, 23.925], [1.985, 9.679, 18.851], [7.447, 8.116, 16.716], [0.108, 0.964, 21.52], [9.143, 7.074, 22.119], [9.134, 9.644, 22.799], [2.116, 7.793, 20.09], [8.668, 3.723, 15.01], [1.361, 8.261, 12.352], [7.825, 0.964, 17.605], [5.544, 10.193, 19.387], [7.445, 0.263, 14.915], [10.106, 4.45, 14.415], [7.716, 3.088, 13.601], [0.36, 1.477, 17.813], [2.082, 5.135, 14.173], [7.763, 1.328, 13.486], [9.098, 2.299, 15.888], [9.152, 9.761, 18.941], [2.0, 1.513, 20.058], [8.688, 9.721, 16.656], [8.876, 5.685, 19.694], [3.645, 6.388, 14.523], [4.874, 10.115, 14.152], [6.414, 0.986, 12.461], [2.468, 7.833, 15.314], [8.962, 3.922, 17.974], [5.708, 0.318, 15.5], [1.853, 2.602, 17.526], [9.184, 2.17, 17.707]]}, "structure_after_r2SCAN": {"cell_angstrom": [10.5, 10.5, 30.0], "elements": "Si O Si O O O O Si Si Si O Si Si O O O O O Si O O O Si Si O O Si O O Si Si O Si O O O O O Si O O Si O O O O O Si Si O O O O Si Si O O O O O O Si Si O O O O Si O Si O O O Hf Hf O Hf Hf O Hf Hf O O O O O O O O O Hf Hf Hf O O O O O O O Hf Hf Hf Hf O O O O Hf O O O Hf O O Hf O O O O O Hf O O O O O Hf O O O O Hf O Hf Hf Hf Hf O O O O O Hf Ge Ge O O O O O O O Ge O O O In O In O O O O Ge Ge Ge", "tags": "11111001000011011001110101010110000100111000010100101100000111001011101122211121121121111122211112121112121211111212221211212212111211111211122111111111111111111111111", "positions_angstrom": [[6.736, 5.192, 9.807], [8.818, 9.295, 12.49], [1.799, 4.276, 10.86], [3.865, 0.961, 12.229], [7.104, 0.867, 9.784], [4.228, 0.771, 6.302], [3.615, 0.023, 8.656], [0.102, 6.533, 10.453], [8.544, 1.323, 6.418], [1.654, 8.799, 6.922], [7.317, 7.693, 6.399], [6.32, 3.353, 6.454], [6.09, 8.633, 16.881], [4.744, 2.223, 10.164], [10.498, 6.438, 8.843], [5.708, 8.166, 18.421], [6.967, 5.669, 11.324], [3.289, 8.769, 6.753], [4.272, 9.977, 7.271], [5.228, 7.071, 12.822], [0.874, 10.063, 12.232], [8.107, 6.994, 13.599], [1.027, 1.058, 6.133], [6.283, 2.287, 9.5], [3.034, 5.487, 8.319], [5.172, 5.053, 9.486], [7.544, 6.204, 7.041], [9.265, 7.091, 11.169], [8.376, 9.32, 8.282], [5.248, 0.23, 12.564], [3.349, 1.838, 10.992], [3.107, 3.1, 7.428], [0.102, 6.146, 7.263], [7.594, 2.522, 5.869], [7.888, 10.376, 6.002], [9.408, 1.32, 12.656], [9.104, 5.886, 6.734], [1.35, 9.315, 8.464], [1.163, 5.178, 15.251], [9.658, 0.055, 10.315], [0.441, 5.102, 11.195], [2.081, 4.222, 7.963], [1.308, 1.248, 7.738], [0.946, 4.78, 6.956], [2.177, 1.953, 5.355], [2.482, 3.055, 11.662], [8.712, 1.345, 8.062], [4.527, 8.031, 11.699], [7.343, 9.203, 7.002], [6.665, 4.953, 6.461], [5.532, 2.393, 15.68], [1.139, 9.95, 5.875], [5.376, 9.413, 11.62], [3.848, 5.915, 9.671], [8.544, 0.18, 9.186], [5.803, 9.532, 7.394], [6.145, 2.661, 7.932], [0.892, 7.412, 6.613], [7.179, 6.339, 8.62], [1.59, 3.766, 15.967], [1.492, 3.704, 9.366], [9.834, 10.437, 11.934], [2.012, 0.276, 8.85], [4.918, 3.121, 5.617], [1.268, 7.629, 10.739], [10.025, 1.533, 5.773], [2.119, 1.021, 10.26], [9.193, 7.714, 12.682], [7.19, 3.605, 9.933], [3.613, 2.255, 6.128], [4.306, 7.415, 10.2], [3.14, 8.348, 12.527], [2.412, 10.287, 22.82], [9.418, 8.616, 23.951], [0.679, 6.179, 22.342], [5.226, 7.421, 16.208], [9.483, 3.243, 21.787], [6.707, 5.68, 13.254], [9.427, 5.189, 22.848], [4.387, 6.534, 18.155], [5.814, 8.706, 20.36], [7.668, 7.37, 24.079], [10.51, 7.988, 18.294], [7.699, 1.708, 21.554], [5.916, 2.223, 23.525], [4.099, 6.924, 20.246], [6.804, 6.486, 20.376], [6.474, 3.024, 19.684], [5.119, 5.072, 14.365], [3.84, 5.19, 16.792], [4.159, 0.888, 23.358], [7.66, 0.887, 23.369], [5.915, 8.624, 23.944], [2.704, 7.698, 18.16], [4.178, 4.292, 21.279], [2.972, 5.39, 10.908], [0.807, 6.299, 16.461], [4.17, 9.81, 24.661], [3.987, 9.581, 20.587], [9.418, 2.219, 23.541], [7.512, 4.965, 19.326], [5.526, 4.318, 16.151], [3.859, 0.998, 19.44], [4.178, 6.182, 22.341], [7.422, 5.008, 15.447], [2.417, 2.223, 23.523], [6.107, 5.253, 17.946], [2.407, 7.717, 22.144], [0.263, 5.956, 18.557], [4.344, 1.747, 21.465], [9.374, 2.476, 19.683], [7.717, 9.386, 20.44], [2.474, 3.311, 21.754], [5.929, 5.196, 22.838], [5.49, 10.165, 16.736], [0.657, 0.885, 23.368], [5.909, 7.716, 22.138], [4.168, 7.368, 24.082], [3.538, 2.297, 17.81], [0.664, 9.805, 24.669], [1.74, 4.576, 18.643], [7.638, 1.012, 19.639], [7.658, 9.808, 24.669], [0.982, 6.78, 20.358], [2.428, 5.193, 22.839], [0.669, 7.365, 24.088], [7.768, 4.301, 21.328], [7.683, 6.18, 22.34], [0.689, 4.209, 21.365], [10.688, 9.803, 16.026], [0.21, 7.656, 13.321], [5.917, 10.288, 22.809], [1.342, 8.36, 16.619], [0.663, 9.478, 20.66], [9.534, 8.447, 20.062], [0.649, 0.862, 19.675], [5.905, 3.273, 21.689], [2.414, 8.619, 23.949], [2.267, 10.324, 18.87], [7.66, 8.72, 16.652], [0.401, 1.616, 21.555], [9.421, 7.712, 22.143], [9.412, 10.283, 22.823], [2.391, 8.423, 20.102], [8.842, 4.09, 15.008], [1.432, 8.406, 12.297], [8.052, 1.577, 17.665], [5.811, 10.795, 19.41], [7.618, 0.76, 14.906], [10.22, 4.965, 14.475], [7.949, 3.446, 13.536], [0.644, 2.088, 17.863], [2.207, 5.673, 14.172], [7.883, 1.685, 13.385], [9.393, 2.75, 15.932], [9.424, 10.375, 18.961], [2.284, 2.14, 20.087], [8.914, 10.341, 16.684], [9.103, 6.34, 19.68], [3.835, 6.828, 14.585], [5.148, 10.318, 14.125], [6.492, 1.288, 12.418], [2.669, 8.329, 15.276], [9.204, 4.507, 17.996], [5.862, 0.734, 15.424], [2.096, 3.246, 17.563], [9.45, 2.752, 17.756]]}, "run_times": ["melt and quench of 2 cells with the learned potential PET-MAD, 64 runs (167 atoms): 2,345 to 8,513 s each on 4 vCPUs (AMD EPYC, Intel Xeon).", "r²SCAN relaxation, 126 runs (167 atoms): 116 to 744 s each on 16 vCPUs (AMD EPYC, Intel Xeon).", "HSE06 single point, 4 runs (167 atoms): 436 to 985 s each on 16 vCPUs (AMD EPYC, Intel Xeon).", "r²SCAN relaxation (167 atoms): 988 s on 16 vCPUs (Intel Xeon)."]}